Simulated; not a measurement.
{"formula": "MgV2O6", "space_group": "Pbcn", "property": "vacancy", "of": {"defect": "V vacancy", "charge": 0}, "method": {"name": "r²SCAN supercell, relaxed in a fixed cell", "program": "dft", "known_error": "In 25 pure metals the vacancy's energy was 0.3 eV from the measured one on average and up to 1.1 eV off, and five vacancies other than O's in compounds with a gap were 0.2 to 1.1 eV too low; no alloy or metallic compound was checked, and of magnetic compounds only two oxides, whose O vacancies were 0.3 and 0.9 eV too high."}, "notes": ["It is in a supercell of 144 atoms that repeats every 11.1 Å.", "In the compound the chemical potential of V is at most its element's, and wherever it is lower, the vacancy costs less by as much.", "Only the neutral defect was calculated, though in a crystal with a gap a charged one may cost less.", "The remaining notes are on the crystal's structure and ground state.", "A real form can lie above another if it is made at high pressure or temperature. DFT can also misrank two forms, as r²SCAN puts rutile above anatase, and hcp Co above bcc.", "In our tests on thirteen oxides of pentavalent V, the gap in r²SCAN was from 13% narrower than the measured one to 30% wider, and more often wider."], "caution": "The crystal's structure or ground state is in some doubt; see the notes after the results.", "structure": {"cell": {"a": 13.548, "b": 5.57, "c": 4.8}, "sites": [["Mg", "4c", 0, 0.1825, 0.25], ["V", "8d", 0.1624, 0.3154, 0.7452], ["O", "8d", 0.0837, 0.1219, 0.6022], ["O", "8d", 0.0986, 0.401, 0.0476], ["O", "8d", 0.2464, 0.3617, 0.4021]], "relaxed_in": "r²SCAN", "starting_structure": "a calculated one from the Materials Project"}, "values": {"formation_energy_with_its_atom_put_in_its_element_eV": 12.16, "the_same_with_no_atom_moved_eV": 16.99, "element_as": "bcc V (space group Im-3m)", "change_of_net_moment_muB": 1.0}, "ground_state": {"method": "r²SCAN", "program": "dft", "energy_above_hull_meV_per_atom": 21, "magnetic_order": "none"}, "notes_on_the_results": {"notes": ["Relaxing moves the nearest atoms: 3 O by 0.01 to 1.14 Å inwards. That counts only the distance from the site, and the whole move is up to 1.66 Å. The distances that shorten by 0.4 Å or more, to under 3.6 Å, are 2 O–O from 2.65 to 1.34 Å, 1 Mg–O from 3.79 to 3.07 Å, 1 O–V from 4.82 to 3.43 Å, 1 Mg–O from 4.23 to 3.26 Å, 1 O–V from 4.25 to 3.57 Å, 1 O–O from 2.72 to 2.24 Å and 3 more, which may include new bonds.", "The crystal's gap in r²SCAN is 2.48 eV, and the vacancy leaves 1.0 electrons in it, about 0.4 eV above the valence band, and 1.0 empty states in it, about 2.0 eV above the valence band.", "A learned potential (PET-OMat) gave DFT its first guess. It also pushed the atoms around this vacancy to look for other minima, and the lowest that it reached in that way led DFT to the form that counts. Such a search can miss a still lower one. From the undistorted crystal, DFT reached the same energy. Six further starting structures for DFT had a new bond or two between the vacancy's anions. Those gave no clearly lower form. Also relaxed: the same site from a starting structure with bonded anions, 0.11 eV higher (its largest move is O's 1.58 Å and its shortest new contact is O–O at 1.30 Å); the same site from a starting structure with bonded anions, 1.04 eV higher (its largest move is O's 1.71 Å and its shortest new contact is O–O at 1.27 Å); the same site from a starting structure with bonded anions, 1.82 eV higher (its largest move is O's 1.18 Å, its shortest new contact is O–O at 1.32 Å and its highest filled level lies about 1.2 eV above the valence band); the same site from a starting structure with bonded anions, 3.17 eV higher.", "The remaining notes are on the crystal's structure and ground state.", "The crystal lies 21 meV per atom above another structure of this formula, one built by analogy with a form of NiV₂O₆, in space group C2/c.", "Another structure of this formula, a measured one (COD 1522587) in space group C2/m, lies 8 meV per atom below the crystal."]}, "run_times": {"this_property": ["Choice of a supercell: 1 s on 16 vCPUs (Intel Xeon).", "The learned potential PET-OMat, relaxations of a supercell with a vacancy (143 atoms, 1 defect position): 7.8 min on 16 vCPUs (AMD EPYC).", "r²SCAN relaxation in a fixed cell, 17 runs (6 k-points): from 95 s (144 atoms, 6 steps) to 6.0 min (143 atoms, spin-polarised, 7 steps) on 16 vCPUs, summing to 62 min.", "r²SCAN single point, 18 runs (143 atoms, spin-polarised): from 88 s (6 k-points) to 4.5 min (16 k-points) on 16 vCPUs, summing to 39 min.", "r²SCAN single point, 2 runs (36 atoms): 20 s (24 k-points) and 35 s (64 k-points) on 4 vCPUs (AMD EPYC).", "Together these used 29 vCPU-hours.", "Its runs, timed or not, include those on the perfect crystal, but not any shared ones behind its element's energy."]}}